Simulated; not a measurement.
{"formula": "La3YS6", "space_group": "R-3", "property": "lattice thermal conductivity", "of": {"temperature_K": 300}, "method": {"name": "the phonons' Boltzmann equation with three-phonon, four-phonon and isotope scattering, and wave-like tunnelling between branches, on forces from r²SCAN+rVV10", "program": "The DFT code, phono3py 4.13 and FourPhonon 1.3, with our own scripts for the force constants", "known_error": "In our test of r²SCAN near 300 K on 44 crystals that are bonded in three dimensions, it lay typically 13% above single crystals' measured values and 50% above polycrystals', and one in ten was off by a factor of 2."}, "notes": ["La and Y are ordered here on sites with like surroundings, over which a real sample may mix them at random. The conductivity is the ordered model's. Scattering by disorder is left out, so the disordered alloy's may be several times lower, above all where it mixes unlike masses.", "The conductivity is a mean over directions, for the perfect lattice as it is at 0 K, whether or not that survives to this temperature.", "The force constants were fitted to the forces in 70 randomly displaced supercells, with Born charges found by perturbation theory with r²SCAN.", "The strongest bonds set the cubic forces' share, which says little of a loosely held atom.", "The carriers' medians are weighted by the heat that each mode carries, and that of the free path needn't be the product of the other two. These medians follow whichever modes still carry the heat, so more scattering can raise them.", "Branches are counted from the lowest at each wavevector.", "The phonons' mesh has 375 wavevectors, and a listed mode's share of the heat is that of all its equivalent wavevectors together. The modes nearest Γ also stand for the longer waves that the mesh misses, so their shares, and those of the lowest frequencies, depend on the mesh.", "Tunnelling between branches is in the conductivity, and is left out of the shares of the heat and of the medians.", "An element's sites are numbered in the order in which the structure lists them.", "Wavevectors q are in the reciprocal axes of the conventional cell.", "The remaining notes are on the crystal's structure and ground state.", "The gap in r²SCAN+rVV10 is typically 20 to 30% too narrow, by our tests."], "values": {"conductivity_W_per_m_K": 3.7, "conductivity_by_axis_W_per_m_K": {"a": 3.9, "b": 3.9, "c": 3.1}, "isotopically_pure_conductivity_W_per_m_K": 3.7, "conductivity_in_100_nm_grains_W_per_m_K": 2.1, "conductivity_by_axis_within_one_100_nm_grain_W_per_m_K": {"a": 2.2, "b": 2.2, "c": 1.9}, "frequency_below_which_heat_is_carried_in_100_nm_grains_cm-1": {"50%": 51, "90%": 117}, "percent_of_heat_by_the_lowest_three_branches_in_100_nm_grains": 51, "lattice_thermal_diffusivity_mm2_per_s": 2.7, "isochoric_heat_capacity_MJ_per_m3_K": 1.34, "heat_carriers": {"median_free_path_nm": 74, "median_speed_km_per_s": 2.1, "median_lifetime_ps": 34, "percent_of_heat_capacity_that_carries_half_the_heat": 0.6}, "frequency_below_which_heat_is_carried_cm-1": {"50%": 36, "90%": 93}, "percent_of_heat_by_frequency_cm-1": {"0 to 20": 22, "20 to 40": 40, "40 to 60": 14, "60 to 80": 9, "80 to 100": 6, "100 to 120": 3, "120 to 140": 2, "over 140": 4}, "percent_of_heat_by_branch": {"1": 18, "2": 30, "3": 22, "4": 4, "5": 4, "6": 3, "7 to 60": 19}, "modes_that_carry_the_most_heat": [{"branch": 3, "at": "q = (1/5, 0, 0)", "equivalent_wavevectors": 6, "frequency_cm-1": 31, "speed_km_per_s": 4.7, "lifetime_ps": 56, "percent_of_heat": 8.2}, {"branch": 2, "at": "q = (1/5, 0, 0)", "equivalent_wavevectors": 6, "frequency_cm-1": 16, "speed_km_per_s": 2.5, "lifetime_ps": 160, "percent_of_heat": 6.7}, {"branch": 3, "at": "q = (0, 1/5, 1/5)", "equivalent_wavevectors": 6, "frequency_cm-1": 38, "speed_km_per_s": 4.6, "lifetime_ps": 43, "percent_of_heat": 4.8}, {"branch": 3, "at": "q = (1/5, 0, 1/5)", "equivalent_wavevectors": 6, "frequency_cm-1": 37, "speed_km_per_s": 4.5, "lifetime_ps": 35, "percent_of_heat": 3.7}, {"branch": 2, "at": "q = (1/5, 0, 1/5)", "equivalent_wavevectors": 6, "frequency_cm-1": 19, "speed_km_per_s": 2.5, "lifetime_ps": 100, "percent_of_heat": 3.3}, {"branch": 1, "at": "q = (1/5, 0, 0)", "equivalent_wavevectors": 6, "frequency_cm-1": 13, "speed_km_per_s": 2.0, "lifetime_ps": 96, "percent_of_heat": 2.6}, {"branch": 2, "at": "q = (0, 1/5, 1/5)", "equivalent_wavevectors": 6, "frequency_cm-1": 18, "speed_km_per_s": 2.4, "lifetime_ps": 67, "percent_of_heat": 2.0}, {"branch": 3, "at": "q = (0, 0, 1/5)", "equivalent_wavevectors": 2, "frequency_cm-1": 20, "speed_km_per_s": 4.2, "lifetime_ps": 65, "percent_of_heat": 1.9}], "heat_capacity_weighted_anharmonic_linewidth_percent_of_frequency": 1.4, "cubic_forces_at_classical_thermal_displacements_percent_of_harmonic": 18, "four_phonon_percent_of_heat_carrying_phonons_scattering": 5, "tunnelling_percent_of_conductivity": 6}, "structure": {"cell": {"a": 11.959, "c": 13.935}, "sites": [["La", "18f", 0.0475, 0.2698, 0.2012], ["Y", "3a", 0, 0, 0], ["Y", "3b", 0, 0, 0.5], ["S", "18f", 0.0242, 0.2083, 0.4003], ["S", "18f", 0.0308, 0.1909, 0.8807]], "relaxed_in": "r²SCAN+rVV10", "starting_structure": "a calculated one from the Alexandria database"}, "ground_state": {"method": "r²SCAN+rVV10", "program": "dft", "energy_above_hull_meV_per_atom": 64, "magnetic_order": "none"}, "notes_on_the_results": {"notes": ["The conductivity would be 5% higher without four-phonon scattering, and unchanged in the relaxation-time approximation.", "Our own correction for the longest sound waves, which phono3py's mesh samples poorly, gives 15% of the conductivity.", "The grains' walls are taken to scatter every phonon. The conductivity in grains includes 0.22 W/(m K) of tunnelling, which was calculated again with the walls' scattering added to the modes' widths. The values by axis within one grain include tunnelling.", "Tunnelling isn't calculated again for the mean values without four-phonon scattering and with one isotope of each element, but is held at 0.23 W/(m K).", "By the fitted force constants, the lowest optical mode at Γ is 48 cm⁻¹, with 63% of its kinetic energy on La and 29% on S (19% on S2); and the lowest mode of the waves that double the cell, at q = (1/2, 0, 1/2), is 36 cm⁻¹, with 63% of its kinetic energy on La, 25% on S (18% on S1) and 12% on Y (12% on Y2). Under 40 cm⁻¹ the fit can be off by tens of cm⁻¹, and can hide a weak instability. A mode can be low because its atoms are heavy, so these shares needn't show which atom is held most loosely.", "A separate calculation of its harmonic spectrum, by frozen waves, found no imaginary mode at its own wavevectors."]}, "run_times": {"this_property": ["Drawing of randomly displaced supercells: 2 s on 4 vCPUs (AMD EPYC).", "r²SCAN+rVV10 single point, 74 runs: from 9 s (80 atoms, 2 k-points) to 58 s (100 atoms, 2×2×2 k-mesh) on 16 vCPUs, summing to 31 min.", "r²SCAN DFPT permittivity and Born charges with their ground state (20 atoms, 3×3×3 k-mesh, further k-points of its own for the field's response): 26 s on 16 vCPUs (AMD EPYC).", "phono3py and FourPhonon, phonon Boltzmann transport with three-phonon scattering and randomly sampled four-phonon processes, after a fit of force constants to given forces (20 atoms, 375 three-phonon q-points): 5.3 min on 16 vCPUs (AMD EPYC).", "Together these used 9.7 vCPU-hours."]}}